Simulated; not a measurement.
{"formula": "LaNiZn", "space_group": "C2/m", "property": "relaxed structure and formation energy", "method": {"name": "r²SCAN", "program": "dft", "known_error": "On alloys and other crystals with few anions or none in our tests, it missed measured formation enthalpies by 0.05 eV per atom and volumes by 1.5% on average. Its competing phases and elements may have used any of our builds. Put on one zero, their energies agreed within 0.13 meV per atom in nine of ten, but about one magnetic run in fifty ended in another state."}, "notes": ["A learned potential took the relaxation's first steps, and DFT finished it. No distortion of lower symmetry was looked for, except any that an order of spins or orbitals brings, so the crystal may be unstable against one.", "The hull is built from a list of measured and predicted phases of these elements, in the same method. Most of those were relaxed by a learned potential and then loosely by DFT, which in a few left the potential's cell as it was.", "In our tests the cohesive energies of 22 transition metals missed by 0.4 eV per atom on average, and a compound carries its elements' errors in proportion.", "The states at the Fermi level are averaged over about 0.1 eV.", "The formation energy is relative to double hcp La, ferromagnetic fcc Ni and hcp Zn."], "structure": {"cell": {"a": 10, "b": 4.069, "c": 7.069, "beta": 123.87}, "sites": [["La", "4i", 0.0656, 0, 0.3055], ["Ni", "4i", 0.3584, 0, 0.3188], ["Zn", "4i", 0.2995, 0, 0.9164]], "relaxed_in": "r²SCAN", "before_relaxation": {"source": "a calculated one from the Alexandria database", "space_group": "C2/m", "cell": {"a": 10.089, "b": 4.073, "c": 7.158, "beta": 124.03}, "sites": [["La", "4i", 0.0636, 0, 0.3064], ["Ni", "4i", 0.3576, 0, 0.3207], ["Zn", "4i", 0.305, 0, 0.917]]}}, "values": {"formation_energy_eV_per_atom": -0.362, "energy_above_hull_meV_per_atom": 0, "cohesive_energy_eV_per_atom": 3.71, "band_gap_eV": 0.0, "states_at_fermi_level_per_eV_per_atom": 0.62, "unenhanced_sommerfeld_coefficient_mJ_per_K2_per_mol_of_atoms": 1.45, "density_g_per_cm3": 7.31, "volume_Å3_per_atom": 19.9, "magnetic_order": "none", "dimensions_of_bonding": 3, "is_polar": false, "nearest_neighbours_Å": {"Ni–Zn": 2.54, "La–Ni": 2.88}, "neighbours": {"La": "5 Ni (1 at 2.88, 2 at 2.94 and 2 at 3.09 Å), 6 Zn at 3.07 to 3.59 Å and 4 La (1 at 3.65, 2 at 3.74 and 1 at 3.75 Å)", "Ni": "3 Zn (2 at 2.54 and 1 at 2.56 Å), 1 Ni at 2.55 Å and 5 La (1 at 2.88, 2 at 2.94 and 2 at 3.09 Å)", "Zn": "3 Ni (2 at 2.54 and 1 at 2.56 Å), 2 Zn at 2.80 Å and 5 La (1 at 3.07, 2 at 3.26 and 2 at 3.28 Å)"}, "lowest_mixture_of_other_formulas": [{"formula": "La3Ni4Zn2", "space_group": "C2/m", "share_of_atoms": 0.512, "formation_energy_eV_per_atom": -0.342, "structure_is_from": "OQMD"}, {"formula": "LaNiZn2", "space_group": "Cmcm", "share_of_atoms": 0.293, "formation_energy_eV_per_atom": -0.406, "structure_is_by_analogy": true}, {"formula": "La11Ni4Zn9", "space_group": "Cmmm", "share_of_atoms": 0.195, "formation_energy_eV_per_atom": -0.332, "structure_is_from": "Alexandria"}], "energy_above_that_mixture_meV_per_atom": -3}, "notes_on_the_results": {"notes": ["Another structure of this formula, one built by analogy with a form of LaPdZn, in space group Pnma, lies 8 meV per atom above the crystal.", "Another structure of this formula, one from the Materials Project in space group P-62m, lies 10 meV per atom above the crystal.", "No lower state came from starting with parallel or opposed spins."]}, "run_times": {"relaxation_and_ground_state": ["The learned potential PET-OMat, first guess at the structure, which DFT may not use (6 atoms): 10 s on 4 vCPUs (AMD EPYC).", "r²SCAN single point, 9 runs (6 atoms): from 11 s (288 k-points, light settings) to 59 s (288 k-points, spin-polarised, light settings) on 4 vCPUs (Intel Xeon), summing to 4.6 min.", "r²SCAN single point, 4 runs (12 atoms, 144 k-points, spin-polarised, light settings): 9 to 17 s each on 16 vCPUs, summing to 52 s.", "r²SCAN relaxation, 2 runs (6 atoms): 9 s (360 k-points, 6 steps) and 20 s (720 k-points, 5 steps) on 16 vCPUs.", "r²SCAN single point with band energies (6 atoms, 400 k-points, bands at 505 k-points): 16 s on 16 vCPUs (Intel Xeon).", "Together these used 45 vCPU-minutes."]}}